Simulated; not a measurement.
{"formula": "Ag5Au6Ga", "space_group": "Cmmm", "property": "orbital make-up of the electronic states", "method": {"name": "r²SCAN, with Löwdin's projections of the states", "program": "our DFT code", "known_error": "In our tests on 61 crystals, our DFT code and VASP agreed within 0.05 eV on a centre and 1 point on a share nine times in ten, but another choice of orbitals often changes a share by 10 to 60% of itself, and typically moves a centre by 0.1 eV, or by 0.3 for an early metal's d and 0.7 for a metal's p."}, "notes": ["Our DFT code projects the states on free atoms' orbitals, made orthogonal by Löwdin's method, and our own script averages over energy, so counts and shares are approximate.", "A shell's centre is the mean energy of the middle 80% of its filled states, over all its element's atoms, and its marks are the means around their 10% and 90% points. Its count includes its share of the bonds, so a formally empty shell has one too.", "Energies are from the Fermi level, and states are counted down to −12 eV, or −17 for Ga 4s and Ga 4p. A shell may have gaps between its marks, so its centre is a mean and needn't be a level. Weight in a distant band can pull a mark far out, and the centre too.", "Densities of states are of both spins, and are converged to about 5%, except beside narrow peaks and in dips. Those at the Fermi level are averaged over about 0.1 eV, so beside a steep edge they take in its tail.", "These states are calculated without spin–orbit coupling, which would split Au 5d."], "caution": "Some of these results are doubtful; see the notes after them.", "structure": {"cell": {"a": 4.09, "b": 12.338, "c": 8.205}, "sites": [["Ag", "2a", 0, 0, 0], ["Ag", "4i", 0, 0.334, 0], ["Ag", "4j", 0, 0.3334, 0.5], ["Au", "4l", 0, 0.5, 0.2573], ["Au", "8n", 0, 0.1657, 0.252], ["Ga", "2d", 0, 0, 0.5]], "relaxed_in": "r²SCAN", "starting_structure": "a calculated one from the Alexandria database"}, "values": {"filled_shells": {"Ag 4d": {"electrons_per_atom": 9.9, "centre_eV": -4.7, "lower_mark_eV": -6.3, "upper_mark_eV": -3.0}, "Au 5d": {"electrons_per_atom": 9.7, "centre_eV": -4.48, "lower_mark_eV": -6.3, "upper_mark_eV": -2.8}, "Ga 4s": {"electrons_per_atom": 1.5, "centre_eV": -6.36, "lower_mark_eV": -9.3, "upper_mark_eV": -1.0}, "Ga 4p": {"electrons_per_atom": 2.5, "centre_eV": -4.1, "lower_mark_eV": -7.3, "upper_mark_eV": -0.5}}, "states_at_the_fermi_level_per_eV_per_atom": 0.3, "mean_states_per_eV_per_atom_in_ranges_from_the_fermi_level": {"−1.5 to 0 eV": 0.26, "−0.3 to 0 eV": 0.29, "0 to 0.3 eV": 0.27, "0 to 1.5 eV": 0.27}, "shares_at_the_fermi_level_percent": {"Au 5d": 17, "Ga 4p": 15, "Ag 4d": 7, "Ga 4s": 5, "the rest": 57}, "states_at_the_fermi_level_per_eV_per_atom_of_its_element": {"Ag 4d": 0.048, "Au 5d": 0.1, "Ga 4s": 0.16, "Ga 4p": 0.53}}, "ground_state": {"method": "r²SCAN", "program": "our DFT code", "energy_above_hull_meV_per_atom": 27, "magnetic_order": "none"}, "notes_on_the_results": {"notes": ["Within 1.5 eV of the Fermi level the density of states, per eV and atom and averaged over about 0.1 eV, is highest (0.30) at −0.10 eV. Within 1.5 eV of the Fermi level it is lowest (0.25) at +0.40 eV.", "The rest of the states lies in shells that aren't named, such as most elements' outer s, or in no orbital, as between the atoms. At the Fermi level it is so large that the named shells are a poor description. Most metals' empty p shells aren't projected on, so their neighbours' counts and shares take in part of that weight.", "The remaining notes are on the crystal's structure and ground state.", "The crystal's relaxation began in space group P2/m with 12 atoms in the primitive cell, and ended within 0.03 Å of the higher symmetry of space group Cmmm."]}, "run_times": {"this_property": ["Our DFT code, r²SCAN single point with density of states (12 atoms, 405 k-points, 2,312-point k-mesh for the density of states): 88 s on 16 vCPUs (Intel Xeon)."]}}